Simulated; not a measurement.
{"formula": "AgIn", "space_group": "P2_1/m", "property": "plasma frequency and Fermi velocity", "method": {"name": "r²SCAN", "program": "The DFT code and BoltzTraP2 26.3.1", "known_error": "In our tests on 28 metals, its plasma frequencies missed the measured ones by 13% in the median and were mostly too high, most of all in the magnets Fe and FeSn, at 1.7 and 2.6 times the measured."}, "notes": ["BoltzTraP2 interpolated the bands from 1826 irreducible k-points. The sums over the Fermi surface are at 300 K, without spin–orbit coupling. The plasma frequency is Drude's, unscreened. All electrons are taken to have one mean free path λ, which isn't calculated. Correlations that make electrons heavier are left out."], "structure": {"cell": {"a": 3.407, "b": 4.583, "c": 5.513, "beta": 103.31}, "sites": [["Ag", "2e", 0.0821, 0.25, 0.1567], ["In", "2e", 0.3824, 0.25, 0.6876]], "relaxed_in": "r²SCAN", "starting_structure": "a calculated one from the Alexandria database"}, "values": {"plasma_frequency_eV": 7.44, "rms_fermi_velocity_1e5_m_per_s": 12.6, "resistivity_times_mean_free_path_1e-16_ohm_m2": 11.6, "lowest_plasma_frequency_eV": 6.58, "highest_plasma_frequency_eV": 7.99, "resistivity_times_mean_free_path_along_best_axis_1e-16_ohm_m2": 10.3, "resistivity_times_mean_free_path_along_worst_axis_1e-16_ohm_m2": 14.2}, "ground_state": {"method": "r²SCAN", "program": "dft", "energy_above_hull_meV_per_atom": 41, "magnetic_order": "none"}, "notes_on_the_results": {"notes": ["The plasma frequency is 7.99 eV along b, 7.66 at 15° from a and 6.58 at 15° from the normal to the ab plane, with a root mean square of 7.44. On their own k-mesh, these sums have 0.28 states per eV and atom at the Fermi level.", "The resistivity times λ is 10.3 × 10⁻¹⁶ Ω m² along b, 11.0 at 16° from a and 14.2 at 16° from the normal to the ab plane, with a harmonic mean of 11.6.", "The remaining notes are on the crystal's structure and ground state.", "Another structure of this formula, one from Alexandria in space group Pnma, lies 6 meV per atom below the crystal."]}, "run_times": {"this_property": ["r²SCAN single point with band energies, 3 runs (4 atoms, 546 k-points): from 14 s (bands at 255 k-points) to 21 s (bands at 320 k-points) on 4 vCPUs (AMD EPYC), summing to 53 s.", "r²SCAN single point with band energies, 2 runs (4 atoms, 546 k-points): 8 s (bands at 670 k-points) and 11 s (bands at 1,826 k-points) on 16 vCPUs (AMD EPYC).", "BoltzTraP2, band interpolation and Boltzmann transport, 3 runs (4 atoms, 4 bands): from 7 s (255 irreducible k-points) to 19 s (1,826 irreducible k-points) on 4 vCPUs (Intel Xeon), summing to 34 s.", "Together these used 11 vCPU-minutes."]}}